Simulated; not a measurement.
{"formula": "NaCu2TeCl8", "space_group": "P-1", "property": "relaxed structure and formation energy", "method": {"name": "r²SCAN+rVV10", "program": "dft", "known_error": "On compounds with a large volume per atom in our tests, it missed measured formation enthalpies by 0.06 eV per atom and volumes by 1.7% on average. Its competing phases and elements may have used any of our builds. Put on one zero, their energies agreed within 0.13 meV per atom in nine of ten, but about one magnetic run in fifty ended in another state."}, "notes": ["The values with spin–orbit coupling rest on a further run, with no atom moved and the spins started along c. All the others leave it out.", "The hull is built from a list of measured and predicted phases of these elements, in the same method. Most of those were relaxed by a learned potential and then loosely by DFT, which in a few left the potential's cell as it was.", "In our tests the cohesive energies of 22 transition metals missed by 0.4 eV per atom on average, and a compound carries its elements' errors in proportion.", "A label such as Cl1 counts that element's sites, in the structure's order.", "The formation energy is relative to bcc Na, fcc Cu, trigonal Te and Cl₂ molecules.", "Our list of phases has no other structure of this formula, so none was compared.", "r²SCAN binds monovalent Cu in halides too weakly against divalent Cu and the metal, by 0.3 to 0.5 eV for each Cu atom in our tests against measurement. So it makes the real CuCl, CuBr and CuI unstable, and halides with less Cu too stable.", "Without a U, the gap in r²SCAN+rVV10 of a compound with moments on an open d shell can be several times too narrow.", "r²SCAN+rVV10 can choose the wrong magnetic order, or give one to a crystal that really has none."], "caution": "Some of these results are doubtful; see the notes after them.", "structure": {"cell": {"a": 6.207, "b": 6.395, "c": 7.979, "alpha": 108.67, "beta": 89.54, "gamma": 102.61}, "sites": [["Na", "1a", 0, 0, 0], ["Cu", "2i", 0.5319, 0.3478, 0.8227], ["Te", "1b", 0, 0, 0.5], ["Cl", "2i", 0.1061, 0.7364, 0.2033], ["Cl", "2i", 0.116, 0.7732, 0.6743], ["Cl", "2i", 0.3932, 0.2542, 0.5434], ["Cl", "2i", 0.4323, 0.2695, 0.0681]], "relaxed_in": "r²SCAN+rVV10", "before_relaxation": {"source": "a calculated one from the Alexandria database", "space_group": "P-1", "cell": {"a": 6.723, "b": 6.747, "c": 7.988, "alpha": 105.4, "beta": 91.5, "gamma": 99.1}, "sites": [["Na", "1a", 0, 0, 0], ["Cu", "2i", 0.4614, 0.4141, 0.8118], ["Te", "1b", 0, 0, 0.5], ["Cl", "2i", 0.1138, 0.7661, 0.2243], ["Cl", "2i", 0.1193, 0.7821, 0.6843], ["Cl", "2i", 0.3625, 0.2378, 0.5433], ["Cl", "2i", 0.4106, 0.2663, 0.0348]]}}, "values": {"formation_energy_eV_per_atom": -0.969, "energy_above_hull_meV_per_atom": 43, "cohesive_energy_eV_per_atom": 2.84, "band_gap_eV": 0.22, "gap_is_direct": false, "least_direct_gap_eV": 0.29, "density_g_per_cm3": 3.19, "volume_Å3_per_atom": 24.35, "magnetic_order": "ferromagnetic", "kind_of_order_is_decided_in_this_method": false, "net_moment_μB_per_formula_unit": 1.0, "formation_energy_with_spin_orbit_eV_per_atom": -0.965, "band_gap_with_spin_orbit_eV": 0.21, "dimensions_of_bonding": 3, "is_polar": false, "nearest_neighbours_Å": {"Cu–Cl": 2.22, "Te–Cl": 2.51, "Na–Cl": 2.72}, "neighbours": {"Na": "6 Cl (2 at 2.72, 2 at 2.81 and 2 at 2.86 Å) [NaCl₆ octahedron, angles 79 to 101°]", "Cu": "4 Cl at 2.22 to 2.41 Å [CuCl₄, with angles of 98 to 138°]", "Te": "6 Cl (2 at 2.51, 2 at 2.58 and 2 at 2.60 Å) [TeCl₆ octahedron]", "Cl1": "1 Cu at 2.41 Å, 1 Te at 2.60 Å and 1 Na at 2.86 Å", "Cl2": "1 Te at 2.51 Å and 1 Na at 2.72 Å", "Cl3": "1 Cu at 2.24 Å and 1 Te at 2.58 Å (Cu–Cl–Te 111°)", "Cl4": "2 Cu at 2.22 and 2.28 Å (82° apart) and 1 Na at 2.81 Å"}, "shortest_distances_of_other_pairs_Å": {"Cu–Cu": 2.96}, "lowest_mixture_of_other_formulas": [{"formula": "CuCl2", "space_group": "C2/m", "share_of_atoms": 0.5, "formation_energy_eV_per_atom": -0.804, "structure_is_from": "the Materials Project"}, {"formula": "TeCl4", "space_group": "C2/c", "share_of_atoms": 0.292, "formation_energy_eV_per_atom": -0.803, "structure_is_from": "the Materials Project"}, {"formula": "NaCl", "space_group": "Fm-3m", "share_of_atoms": 0.167, "formation_energy_eV_per_atom": -2.147, "structure_is_from": "the Materials Project"}, {"formula": "Te3Cl2", "space_group": "P2_1/c", "share_of_atoms": 0.042, "formation_energy_eV_per_atom": -0.421, "structure_is_from": "the Materials Project"}], "energy_above_that_mixture_meV_per_atom": 43}, "notes_on_the_results": {"notes": ["DFT reaches this structure both by itself and after a learned potential has taken the relaxation's first steps. No distortion of lower symmetry was looked for, except any that an order of spins or orbitals brings, so the crystal may be unstable against one.", "The crystal's relaxation moved far from the starting structure.", "Through its 6 Cl, Na shares edges with 2 Te, and corners with 6 Cu. Through its 4 Cl, Cu shares an edge with 1 Cu, and corners with 3 Na and 2 Te. Through its 6 Cl, Te shares edges with 2 Na, and corners with 4 Cu.", "The crystal's strongest bonds, judged by their lengths, formed layers before its relaxation, and now form a three-dimensional network. A bond that joins them, Cu–Cl, has shortened from 3.27 to 2.41 Å.", "The magnetic order is undecided, since the lowest states are too close to rank with confidence.", "The gap depends on the order: in r²SCAN+rVV10 and on the same k-points, another state, with opposed spins and no net moment, has a gap that is 0.11 eV wider.", "The band gap is indirect, from the zone-boundary point k = (0.5, 0, −0.5) to the zone-boundary point k = (0.5, −0.5, 0). Both edges of the gap belong to the minority spin. The least direct gap within one spin lies at the zone-boundary point k = (0.5, −0.5, 0). Here k is in the reciprocal axes of the conventional cell.", "Spin–orbit coupling changes the gap by at most a third, and on average narrows the direct gaps by under a third of the least one, so the bands are taken not to be inverted by it."]}, "run_times": {"relaxation_and_ground_state": ["The learned potential PET-MAD, first guess at the structure, which DFT may not use (12 atoms): 10 s on 4 vCPUs (Intel Xeon).", "r²SCAN+rVV10 single point, 35 runs: from 6 s (12 atoms, 36 k-points, spin-polarised) to 29 s (12 atoms, 72 k-points, spin-polarised, light settings) on 16 vCPUs, summing to 10 min.", "r²SCAN+rVV10 relaxation, 3 runs (12 atoms, spin-polarised): from 12 s (40 k-points, 2 steps) to 47 s (36 k-points, 10 steps) on 16 vCPUs (Intel Xeon), summing to 87 s.", "r²SCAN+rVV10 single point (12 atoms, 96 k-points, spin-polarised, light settings): 74 s on 16 vCPUs (Intel Xeon).", "r²SCAN+rVV10 single point with band energies, 3 runs (12 atoms, spin-polarised): from 14 s (48 k-points, bands at 19 k-points) to 54 s (144 k-points, bands at 70 k-points) on 16 vCPUs (Intel Xeon), summing to 1.7 min.", "r²SCAN+rVV10+SOC single point with band energies, 2 runs (12 atoms, 48 k-points): 38 s (with a search for the band edges over many further k-points) and 52 s (bands at 19 k-points) on 16 vCPUs (Intel Xeon).", "Together these used 4.3 vCPU-hours."]}}